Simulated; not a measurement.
{"formula": "Cs2NaPu3O12", "space_group": "R-3m", "property": "magnetic ordering temperature, exchange couplings and magnons", "method": {"name": "r²SCAN+U (U = 1 eV on Pu) fit to collinear orders' energies, with a classical Monte Carlo", "program": "The DFT code and UppASD 6.0.2", "known_error": "Our tests had too few crystals with such spins to give its error."}, "notes": ["These values belong to the calculated collinear order, which may well not be the real one, and another order would have others.", "The couplings are from the energies of collinear orders, with the relaxed crystal held. 14 runs were made, in cells of up to 36 atoms. The k-meshes have 18 to 27 points.", "The Curie–Weiss temperature is much rougher than an ordering temperature, and can have the wrong sign where couplings compete.", "With the same couplings, quantum spins S would have mean-field and Curie–Weiss temperatures (S + 1)/S times as large as these classical ones.", "With a U the couplings and magnons may still be too strong. Classical spins order too low, which can hide that in the temperature.", "The remaining notes are on the crystal's structure and ground state.", "With spin–orbit coupling a gap in r²SCAN+U is usually too narrow, so it needn't be nearer the real one than the gap without.", "r²SCAN+U can choose the wrong magnetic order, or give one to a crystal that really has none."], "caution": "Some of these results are doubtful; see the notes after them.", "values": {"curie_temperature_K": null}, "structure": {"cell": {"a": 7.957, "c": 17.927}, "sites": [["Cs", "6c", 0, 0, 0.3827], ["Na", "3a", 0, 0, 0], ["Pu", "9d", 0.5, 0, 0.5], ["O", "18h", 0.1285, 0.8715, 0.1824], ["O", "18h", 0.1435, 0.8565, 0.932]], "relaxed_in": "r²SCAN+U (U = 1 eV on Pu)", "starting_structure": "a calculated one from the Alexandria database"}, "ground_state": {"method": "r²SCAN+U", "program": "dft", "energy_above_hull_meV_per_atom": 37, "magnetic_order": "ferrimagnetic", "kind_of_order_is_decided_in_this_method": false}, "notes_on_the_results": {"notes": ["Because of the f moments of Pu, none of the figures below is given as a value.", "They are fitted to E = −Σ J e·e over pairs of unit vectors, so a positive J favours parallel spins. There are 7 couplings, out to 8.0 Å, which take in those of longer bonds. Of the couplings, 4 are too small to tell from none, and taken as none. The fit misses the energies by 0.00 meV per spin, where those energies span 9.9 meV per spin. The spins are Pu 1.0 μB, by the orders' net moments. Spin–orbit coupling is left out, and the functional describes the f moments of Pu badly, so what follows may be far from the truth.", "The chief couplings in meV, each with the first atom's number of such neighbours and how their spins lie: Pu–Pu −3.68 (4 at 3.98 Å, 67% opposed), −0.03 (4 at 6.40 Å, 67% opposed), +0.16 (4 at 7.96 Å, parallel).", "All of one atom's couplings add up to: Pu +5.61 meV. In such a sum each counts as positive where it favours this order. In the model, parallel spins lie 9.9 meV per spin above this order, with the structure held.", "Cooled in UppASD, the model ends in a spiral or canted state, 1.2 meV per spin below this order. That gain is 30.6% of the cooled state's energy. In that state the Pu–Pu pairs at 3.98 Å that are parallel in this order have a mean cosine of −0.50, and the Pu–Pu pairs at 3.98 Å that are opposed in this order have a mean cosine of −0.50.", "In a classical Monte Carlo (UppASD) the cooled state orders at 5.4 K, against 31 K in mean field. That state isn't the collinear order that was calculated. In one direction its order has next to no stiffness, since its layers or chains are hardly coupled or since couplings cancel, and a lone layer or chain of such spins never quite orders. So the Monte Carlo's figure is only an estimate: the temperature at which the order spreads across the finite sample that was simulated, or across one of its layers. Whether and where the real crystal orders would depend on its anisotropy and on quantum fluctuations, which are left out. The Curie–Weiss temperature is −55 K for these classical spins. In a ferrimagnet the Curie–Weiss temperature describes only the susceptibility far above the transition, and says little about the transition itself.", "The remaining notes are on the crystal's structure and ground state.", "The ground state's moments on plutonium are the spins alone, without the orbital moments that spin–orbit coupling brings. The real moments on plutonium, and their order, may be quite different, or they may vanish.", "The magnetic order is undecided, since the lowest states are too close to rank with confidence."]}, "run_times": {"this_property": ["r²SCAN+U single point, 2 runs (18 atoms, 3×3×3 k-mesh, spin-polarised): 47 to 73 s each on 4 vCPUs (Intel Xeon).", "r²SCAN+U single point, 12 runs (36 atoms, spin-polarised): from 17 s (25 k-points) to 78 s (18 k-points) on 16 vCPUs, summing to 9.9 min.", "UppASD, classical Heisenberg Monte Carlo temperature scan with the model's ground state (3 spins and 18 couplings per cell, supercells of some thousands of spins): 39 s on 16 vCPUs (AMD EPYC).", "Together these used 3.0 vCPU-hours."]}}